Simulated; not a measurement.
{"formula": "CaSc2Ga6", "space_group": "Immm", "property": "optical response and colour of a metal", "method": {"name": "r²SCAN", "program": "dft", "known_error": "In our tests on 21 metals, its reflectance near 633 nm missed the measured one by 4 percentage points in the median, but by 19 to 28 in copper, TiN and AuAl₂, and in an earlier test by 38 in VN."}, "notes": ["The spectrum is that of independent particles, without local fields or spin–orbit coupling. The free electrons' damping isn't calculated, but taken as 0.1 eV. The transitions between bands are smeared by 0.1 eV, and their lifetimes, which would smooth peaks and dips, are left out.", "A reflectance is a flat surface's at normal incidence, and the colour is that of its mirror reflection in daylight. They and ε are means over polarisations. The film is free-standing and has that mean ε, and the sunlight is AM1.5G. The sphere is far smaller than the wavelength, and a value for a range is a mean over photon energy.", "The lowest plasmon is taken as the first energy at which ε₁ rises through zero with an ε₂ under 2, or under 5 if that zero is sharp. The strongest peak of energy loss can lie far higher. Over 8 eV ε₁ often grazes zero, so the plasmon can be many eV wide, and another zero could have counted. Its energy hasn't been tested against measurement."], "structure": {"cell": {"a": 4.21, "b": 6.971, "c": 12.438}, "sites": [["Ca", "2a", 0, 0, 0], ["Sc", "4j", 0.5, 0, 0.3783], ["Ga", "4h", 0, 0.1789, 0.5], ["Ga", "8l", 0, 0.3051, 0.3099]], "relaxed_in": "r²SCAN", "starting_structure": "a calculated one from the Alexandria database"}, "values": {"unscreened_plasma_energy_of_free_electrons_eV": 2.19, "least_unscreened_plasma_energy_over_polarisations_eV": 1.71, "polarisation_of_plasmon_and_onset": "along a", "lowest_plasmon_eV": 13.96, "interband_onset_eV": null, "reflectance_percent": {"450 nm": 58, "550 nm": 56, "633 nm": 53, "650 nm": 52}, "permittivity_at_633_nm": {"ε1": 16, "ε2": 28}, "interband_ε2": {"0.5 eV": 9.0, "0.75 eV": 13, "1 eV": 13, "1.25 eV": 22, "1.5 eV": 21, "2 eV": 29, "3 eV": 19, "5 eV": 8.3}, "colour_CIELAB": {"L*": 79, "a*": -1, "b*": -2, "C*": 2}, "sunlight_absorbed_by_an_opaque_piece_percent": 48, "daylight_through_a_10_nm_film_percent": 15, "width_of_hyperbolic_range_eV": 0.14, "absorption_of_a_small_sphere_in_water_um2_per_um3": {"400 to 700 nm": 9.6, "700 to 1350 nm": 3.1}, "mean_interband_ε2_from_800_to_2500_nm": 16}, "ground_state": {"method": "r²SCAN", "program": "dft", "energy_above_hull_meV_per_atom": 48, "magnetic_order": "none"}, "notes_on_the_results": {"notes": ["The free electrons' plasma energy is 2.19 eV (2.7 along a, 1.7 along b and 2.0 along c). The plasmon is given for light polarised along a, where the crystal conducts best. That polarisation's ε₁ first rises through zero at 0.69 eV, but with an ε₂ of 9.5 that is too damped to count as a plasmon. The lowest zero that is sharp, or has little loss, is the plasmon at 13.96 eV.", "Up to 8 eV, the mean ε₂ of the transitions between bands has a local peak of 31 at 2.1 eV. For light polarised along a, the ε₂ of the transitions between bands is already over 1 at 0.3 eV, the lowest energy that is looked at, so no onset is given. A clear window, in which it stays under 1 just above the plasmon, is looked for only where the plasmon lies under 5 eV.", "At 633 nm, by axis, ε is 12 + 13i along a, 15 + 36i along b and 20 + 36i along c. Depending on the polarisation, it reflects 41% along a, 59% along b and 58% along c, a contrast of 17 points by the unrounded values.", "The absorption of a small sphere of it in water has no strong, clear peak between 0.5 and 5 eV, but rises to 62 μm² per μm³ by 5 eV. The sphere's plasmon needs ε₁ near −3.5 and a small ε₂.", "From 0.40 eV to 0.54 eV the crystal is hyperbolic: ε₁ is negative for one polarisation and positive for another, and in both larger in size than ε₂. The loss matters least at 0.47 eV, where ε is −26 + 17i along a, 19 + 13i along b and 18 + 11i along c. Its lower end is set by the positive ε₁, and just beyond it ε is 12 + 14i along b. Its upper end is set by the negative ε₁, and just beyond it ε is −12 + 12i along a."]}, "run_times": {"this_property": ["r²SCAN single point with independent-particle optics (9 atoms, 320 k-points, 160-point k-mesh for the optics, 124 bands, k·p interpolation between the k-points): 61 s on 4 vCPUs (Intel Xeon)."]}}